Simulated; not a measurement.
{"material": "amorphous SiO₂/largely crystalline HfO₂ with an oxide layer of 75% Ti and 25% Li", "family": "dipole layers between amorphous silica and largely crystalline hafnia", "design": {"dopant": "Li", "codopant": "Ti", "share": 75}, "added_cations_1e14_per_cm2": {"Li": 1.81, "Ti": 5.44}, "method": "Learned potentials made this structure. NEP89 quenched the two films, and PET-MAD relaxed them, and then, with every mass set to 25 u, melted the middle of the stack at 5000 K, held it at 3200 K for 4.5 ps, cooled it to 1400 K in 9 ps and then to 100 K, and relaxed it. r²SCAN at 500 eV (PAW, Γ point, dipole correction) then relaxed it for up to 12 steps, towards 0.12 eV/Å. Atoms tagged 0 stayed where the potentials put them, and those tagged 2 moved as one body. The undoped stacks' and crystalline oxides' values were calculated beforehand in the DFT code, with the same PAW files. A threshold shift is the vacuum step of a blank, which is the same stack with a layer of HfO₂, less this stack's.", "check_against_measurements": "This method missed its check: for six elements, differences between mean shifts were 0.32 V off, where 0.25 was allowed and predicting no change gives 0.44. That supports a large change's direction, and not its size. The other quantities are unchecked. No measured shift was compared for Li. Measured with Ti alone, in other stacks: about +0.25 V for 1 nm of its oxide (Maeng et al., Applied Physics Letters 96, 082905, 2010).", "limits": "There is no silicon channel, gate metal or fixed charge, and the layer was put at the interface by hand. The potentials have no explicit long-range electrostatics. PET-MAD's energies favour large dipoles more than r²SCAN's do, so it probably exaggerates differences between layers. The slab's free faces can set its gap. The melt's height is fixed by an assumed volume for each oxide, which the added thickness mostly repeats.", "note": "This is one small glass. Its step scatters from glass to glass by 0.6 to 1.2 V, depending on the layer, so only the mean of many is a prediction. A state's shares are as the DFT code divides it among the atoms, and another division would give other shares.", "zero_of_the_shifts": "The blank only adds HfO₂ to HfO₂, which should shift nothing, yet its vacuum step lies 0.26 ± 0.05 V from that of the stack with no layer, for an unknown cause. So the zero of these shifts is unsure by about that much, and those from the blank were mostly more negative than the measured ones.", "threshold_shift_of_all_cells_V": {"mean": -0.454, "standard_error": 0.077, "cells": 128, "mean_from_the_stack_with_no_layer": -0.189}, "r2SCAN": {"vacuum_step_hafnia_less_silica_eV": -1.51, "slab_gap_eV": 3.04, "highest_filled_state_shares": {"Si": 0.03, "O": 0.94, "Hf": 0.02, "Li": 0.0, "Ti": 0.01}, "lowest_empty_state_shares": {"Si": 0.0, "O": 0.19, "Hf": 0.04, "Li": 0.0, "Ti": 0.77}, "threshold_shift_V": -0.632, "largest_force_left_eV_per_angstrom": 0.093, "dopants": {"Li": {"effective_coordination_number": 3.98, "oxygen_bond_angstrom": 2.019, "share_of_its_oxygens_on_Si": 0.22, "share_of_its_oxygens_on_Hf": 0.67}, "Ti": {"effective_coordination_number": 4.66, "oxygen_bond_angstrom": 1.889, "share_of_its_oxygens_on_Si": 0.27, "share_of_its_oxygens_on_Hf": 0.73}}, "Si_O_Si_bridges": 41, "oxygens_on_one_Si": 14, "O_O_bonds": 0}, "structure_from_the_learned_potentials": {"cell_angstrom": [10.5, 10.5, 29.0], "elements": "Si Si O O O Si O Si Si O O Si O O Si O O O O O O Si O O Si Si Si Si O O O Si O O O O Si O Si O O O O O Si O O O Si O O Si O Si O O Si O O O Si O Si O O O O O Si O Si O Hf O Hf O O O O O O O O O Hf Hf Hf Hf O O O O O O O Hf Hf Hf O O O O O Hf Hf O O O O Hf O Hf O O O Hf O Hf Hf O Hf O O Hf O O O O Hf Hf Hf O Hf O O O O O Hf O Hf O O O O Li O O O O O Ti O Ti Ti O O Ti Li Ti O O O O Ti", "tags": "110100111011100001001011010000100110001000000011011111000101111100111011111111111121212121222112112221222221222212122122121212212121112121111222111111111111111111111", "positions_angstrom": [[7.248, 7.164, 11.89], [5.561, 7.422, 9.674], [6.332, 1.3, 5.435], [1.693, 6.363, 14.806], [5.314, 8.679, 8.642], [4.929, 1.329, 6.289], [5.883, 3.142, 15.942], [8.435, 4.412, 10.732], [0.627, 1.009, 16.682], [9.841, 3.925, 7.162], [4.36, 6.456, 10.209], [1.188, 9.487, 12.079], [1.437, 3.326, 11.677], [1.359, 10.039, 5.682], [8.41, 9.022, 7.629], [3.289, 8.158, 5.862], [5.456, 6.79, 6.658], [7.531, 4.718, 14.726], [3.045, 9.826, 7.875], [9.927, 9.384, 7.2], [4.317, 0.892, 15.271], [8.284, 3.799, 7.624], [2.038, 0.42, 11.966], [2.586, 8.688, 11.596], [10.483, 0.13, 6.327], [5.718, 7.095, 14.714], [7.74, 1.018, 6.209], [6.879, 6.454, 7.353], [4.402, 2.863, 6.369], [0.426, 1.409, 7.197], [10.145, 1.775, 12.815], [3.821, 6.833, 6.641], [3.861, 0.31, 5.598], [7.031, 10.237, 14.957], [5.308, 3.319, 13.572], [8.003, 7.577, 7.024], [0.567, 2.962, 7.588], [3.082, 6.84, 8.119], [0.915, 2.783, 13.117], [7.867, 2.301, 7.196], [8.279, 9.181, 9.221], [9.19, 0.723, 5.456], [6.716, 6.516, 8.972], [3.444, 5.372, 6.014], [4.472, 10.071, 8.648], [1.948, 3.514, 7.014], [10.472, 9.522, 10.978], [4.123, 10.489, 10.161], [2.856, 9.693, 6.244], [6.589, 7.063, 13.343], [8.141, 3.088, 11.615], [3.28, 5.725, 9.265], [6.148, 7.993, 11.037], [8.56, 1.796, 12.491], [8.104, 3.951, 9.216], [0.556, 2.949, 9.206], [3.469, 4.04, 6.964], [9.365, 9.245, 16.114], [7.447, 10.14, 6.991], [7.589, 2.003, 17.642], [6.662, 3.376, 14.484], [4.639, 10.326, 12.658], [0.87, 4.058, 10.376], [9.996, 4.831, 10.752], [3.98, 4.497, 8.469], [5.157, 0.792, 7.822], [1.928, 5.214, 9.941], [8.279, 0.39, 11.608], [3.447, 10.126, 11.586], [7.414, 4.981, 6.928], [8.84, 9.496, 10.836], [8.488, 8.213, 11.806], [7.883, 6.154, 19.444], [2.496, 7.858, 19.809], [7.619, 1.093, 19.463], [9.657, 5.204, 19.42], [9.388, 10.323, 19.981], [4.892, 8.495, 14.811], [9.472, 7.705, 19.961], [0.629, 8.084, 17.957], [1.252, 2.28, 17.464], [10.033, 0.479, 17.845], [2.463, 9.516, 23.556], [7.51, 4.858, 17.714], [2.461, 2.832, 22.031], [3.864, 2.772, 14.855], [5.96, 8.081, 22.036], [9.317, 8.899, 18.285], [4.211, 6.678, 21.55], [7.452, 9.936, 17.97], [9.462, 9.513, 23.561], [7.711, 9.2, 21.744], [2.46, 1.456, 23.503], [2.476, 5.28, 19.664], [2.647, 4.126, 15.873], [4.213, 0.167, 23.128], [2.616, 9.001, 18.052], [0.717, 8.272, 15.429], [2.461, 6.707, 23.506], [0.711, 9.2, 21.741], [0.714, 6.679, 21.55], [6.09, 7.849, 19.884], [0.711, 3.95, 21.738], [5.961, 2.833, 22.031], [7.712, 0.166, 23.129], [2.459, 4.265, 23.557], [7.71, 6.68, 21.55], [4.203, 5.082, 17.733], [4.21, 1.429, 21.547], [7.712, 5.416, 23.13], [0.714, 1.428, 21.545], [9.462, 2.832, 22.03], [10.039, 1.387, 15.542], [5.963, 4.261, 23.56], [4.261, 10.233, 18.024], [4.211, 5.416, 23.132], [7.713, 1.428, 21.546], [8.311, 0.64, 16.186], [0.712, 5.416, 23.129], [9.462, 6.703, 23.504], [2.496, 3.825, 18.132], [4.212, 3.95, 21.743], [2.031, 0.153, 19.292], [9.462, 8.082, 22.035], [9.816, 6.638, 15.459], [4.214, 9.203, 21.74], [9.461, 1.452, 23.499], [6.898, 7.089, 15.802], [2.462, 8.083, 22.034], [3.936, 1.202, 19.44], [0.712, 0.167, 23.127], [2.58, 7.899, 16.336], [4.284, 6.353, 19.446], [4.126, 2.516, 17.921], [5.961, 9.51, 23.565], [4.432, 7.816, 18.052], [9.462, 4.263, 23.558], [2.491, 2.641, 19.909], [5.896, 3.677, 18.019], [5.967, 5.222, 19.601], [0.764, 6.429, 19.344], [5.962, 1.45, 23.498], [7.712, 3.95, 21.741], [5.959, 6.702, 23.506], [0.732, 9.002, 13.574], [9.229, 3.696, 18.217], [2.226, 2.265, 13.902], [5.842, 0.02, 19.851], [7.623, 5.678, 11.359], [9.478, 2.378, 19.815], [1.373, 5.504, 17.428], [8.236, 5.716, 16.165], [0.326, 4.016, 14.01], [0.263, 1.003, 19.67], [3.067, 6.09, 16.0], [9.599, 4.36, 16.466], [8.253, 7.251, 17.829], [0.491, 4.967, 15.53], [8.018, 8.464, 15.034], [5.77, 9.166, 18.593], [6.059, 2.543, 19.777], [4.582, 5.97, 14.973], [7.692, 2.113, 13.938], [1.538, 10.186, 16.405], [5.252, 10.193, 14.377]]}, "structure_after_r2SCAN": {"cell_angstrom": [10.5, 10.5, 29.0], "elements": "Si Si O O O Si O Si Si O O Si O O Si O O O O O O Si O O Si Si Si Si O O O Si O O O O Si O Si O O O O O Si O O O Si O O Si O Si O O Si O O O Si O Si O O O O O Si O Si O Hf O Hf O O O O O O O O O Hf Hf Hf Hf O O O O O O O Hf Hf Hf O O O O O Hf Hf O O O O Hf O Hf O O O Hf O Hf Hf O Hf O O Hf O O O O Hf Hf Hf O Hf O O O O O Hf O Hf O O O O Li O O O O O Ti O Ti Ti O O Ti Li Ti O O O O Ti", "tags": "110100111011100001001011010000100110001000000011011111000101111100111011111111111121212121222112112221222221222212122122121212212121112121111222111111111111111111111", "positions_angstrom": [[7.358, 7.044, 11.814], [5.57, 7.417, 9.68], [6.332, 1.3, 5.435], [1.861, 5.922, 14.491], [5.314, 8.679, 8.642], [4.929, 1.329, 6.289], [6.092, 2.818, 15.704], [8.493, 4.281, 10.745], [0.885, 0.538, 16.351], [9.841, 3.925, 7.162], [4.375, 6.446, 10.203], [1.269, 9.209, 11.878], [1.665, 3.177, 11.544], [1.359, 10.039, 5.682], [8.41, 9.022, 7.629], [3.289, 8.158, 5.862], [5.456, 6.79, 6.658], [7.687, 4.432, 14.443], [3.045, 9.826, 7.875], [9.927, 9.384, 7.2], [4.576, 0.519, 15.14], [8.284, 3.799, 7.624], [2.083, 0.159, 11.924], [2.673, 8.494, 11.31], [10.483, 0.13, 6.327], [5.884, 6.79, 14.621], [7.74, 1.018, 6.209], [6.879, 6.454, 7.353], [4.402, 2.863, 6.369], [0.426, 1.409, 7.197], [10.346, 1.523, 12.513], [3.821, 6.833, 6.641], [3.861, 0.31, 5.598], [7.258, 9.826, 14.647], [5.564, 2.88, 13.322], [8.003, 7.577, 7.024], [0.567, 2.962, 7.588], [3.082, 6.84, 8.119], [1.158, 2.439, 12.899], [7.867, 2.301, 7.196], [8.279, 9.181, 9.221], [9.19, 0.723, 5.456], [6.716, 6.516, 8.972], [3.444, 5.372, 6.014], [4.472, 10.071, 8.648], [1.948, 3.514, 7.014], [10.558, 9.355, 10.8], [4.155, 10.522, 10.147], [2.856, 9.693, 6.244], [6.884, 7.02, 13.346], [8.23, 2.916, 11.581], [3.285, 5.728, 9.267], [6.203, 7.898, 11.064], [8.742, 1.59, 12.36], [8.104, 3.951, 9.216], [0.556, 2.949, 9.206], [3.469, 4.04, 6.964], [9.574, 8.78, 15.799], [7.447, 10.14, 6.991], [7.853, 1.527, 17.334], [6.882, 3.051, 14.271], [4.694, 9.968, 12.564], [0.942, 4.006, 10.382], [10.054, 4.691, 10.862], [3.98, 4.497, 8.469], [5.157, 0.792, 7.822], [1.924, 5.226, 9.942], [8.365, 0.211, 11.528], [3.501, 9.934, 11.494], [7.414, 4.981, 6.928], [8.929, 9.36, 10.752], [8.625, 8.031, 11.657], [8.12, 5.646, 19.148], [2.711, 7.357, 19.491], [7.864, 0.584, 19.132], [9.887, 4.688, 19.151], [9.624, 9.809, 19.641], [5.031, 8.164, 14.798], [9.7, 7.21, 19.637], [0.862, 7.621, 17.63], [1.507, 1.819, 17.114], [10.291, 0.006, 17.513], [2.705, 8.983, 23.229], [7.707, 4.39, 17.468], [2.703, 2.298, 21.704], [4.125, 2.363, 14.621], [6.202, 7.547, 21.709], [9.553, 8.418, 17.952], [4.453, 6.144, 21.223], [7.698, 9.448, 17.647], [9.704, 8.979, 23.234], [7.953, 8.666, 21.417], [2.702, 0.922, 23.176], [2.681, 4.789, 19.354], [2.913, 3.71, 15.607], [4.455, -0.367, 22.801], [2.852, 8.528, 17.748], [0.91, 7.82, 15.153], [2.704, 6.173, 23.179], [0.953, 8.666, 21.414], [0.956, 6.145, 21.222], [6.376, 7.326, 19.531], [0.953, 3.416, 21.411], [6.203, 2.299, 21.704], [7.954, -0.368, 22.802], [2.701, 3.731, 23.23], [7.952, 6.146, 21.223], [4.436, 4.62, 17.457], [4.452, 0.895, 21.22], [7.954, 4.882, 22.802], [0.956, 0.894, 21.218], [9.704, 2.298, 21.703], [10.312, 0.902, 15.198], [6.205, 3.727, 23.233], [4.503, 9.76, 17.713], [4.453, 4.882, 22.804], [7.955, 0.894, 21.219], [8.562, 0.212, 15.851], [0.954, 4.882, 22.801], [9.704, 6.169, 23.176], [2.729, 3.352, 17.829], [4.454, 3.417, 21.416], [2.261, -0.326, 18.965], [9.704, 7.548, 21.708], [9.994, 6.198, 15.185], [4.457, 8.669, 21.412], [9.704, 0.918, 23.172], [6.987, 6.687, 15.773], [2.705, 7.549, 21.706], [4.213, 0.731, 19.104], [0.954, -0.367, 22.8], [2.784, 7.409, 16.053], [4.499, 5.863, 19.133], [4.355, 2.05, 17.586], [6.203, 8.976, 23.238], [4.644, 7.354, 17.776], [9.704, 3.729, 23.231], [2.751, 2.14, 19.58], [6.097, 3.238, 17.771], [6.173, 4.712, 19.356], [0.969, 5.939, 19.028], [6.205, 0.917, 23.171], [7.954, 3.417, 21.414], [6.201, 6.168, 23.179], [0.856, 8.59, 13.322], [9.448, 3.174, 17.935], [2.476, 1.913, 13.667], [6.094, -0.51, 19.538], [7.642, 5.527, 11.345], [9.714, 1.857, 19.498], [1.55, 5.021, 17.126], [8.425, 5.326, 15.953], [0.51, 3.585, 13.851], [0.505, 0.481, 19.345], [3.25, 5.64, 15.632], [9.733, 3.933, 16.218], [8.628, 6.688, 17.505], [0.638, 4.57, 15.325], [8.17, 8.013, 14.746], [6.008, 8.668, 18.267], [6.257, 2.0, 19.459], [4.778, 5.61, 14.614], [7.97, 1.793, 13.861], [1.785, 9.706, 16.088], [5.446, 9.804, 14.216]]}, "run_times": ["melt and quench of 2 cells with the learned potential PET-MAD, 64 runs (165 atoms): 2,270 to 5,485 s each on 4 vCPUs (AMD EPYC, Intel Xeon).", "r²SCAN relaxation, 128 runs (165 atoms): 124 to 843 s each on 16 vCPUs (AMD EPYC, Intel Xeon).", "HSE06 single point, 4 runs (165 atoms): 485 to 1,230 s each on 16 vCPUs (AMD EPYC, Intel Xeon)."]}